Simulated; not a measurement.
{"formula": "Ba3BN3", "space_group": "P4/mmm", "property": "phonon spectrum", "method": {"name": "harmonic phonons by finite displacements in r²SCAN", "program": "Our DFT code for the forces and phonopy 4.13 for the interpolation, with our own scripts for the force constants and sums", "known_error": "In our tests of r²SCAN, 11 of 136 crystals with a measured structure had an imaginary mode, and in 7 crystals whose lowest mode was at 20i to 73i cm⁻¹, VASP's lay within 9 cm⁻¹ of it."}, "notes": ["The force constants are from frozen waves at 7 distinct wavevectors, on a superlattice that is at least 11 Å across.", "The LO–TO splitting is from Born charges and ε∞ found by perturbation theory in our DFT code with r²SCAN.", "The optical frequencies at Γ are without the shift of the longitudinal modes.", "The zone's boundary is listed only where a wave doubles the cell.", "The dispersion's lines are in the reciprocal axes of the conventional cell, and run from Γ up to the wave that doubles the primitive cell. A point with * is interpolated, which is least sure for the lowest branches, and can make a real mode imaginary. At ζ = 0 the longitudinal modes have their shift for that direction.", "A negative frequency is an imaginary one."], "caution": "Some of these results are doubtful; see the notes after them.", "structure": {"cell": {"a": 4.127, "c": 8.67}, "sites": [["Ba", "1a", 0, 0, 0], ["Ba", "2h", 0.5, 0.5, 0.29], ["B", "1b", 0, 0, 0.5], ["N", "1c", 0.5, 0.5, 0], ["N", "2g", 0, 0, 0.3439]], "relaxed_in": "r²SCAN", "starting_structure": "a calculated one from the Open Quantum Materials Database"}, "values": {"has_imaginary_modes": true, "most_imaginary_frequency_cm-1": -129, "most_imaginary_at": "Z", "highest_frequency_cm-1": 1706, "optical_frequencies_at_gamma_cm-1": [-121, -121, 43, 43, 77, 77, 102, 139, 146, 146, 155, 155, 158, 381, 600, 600, 1015, 1665], "highest_longitudinal_frequency_at_gamma_cm-1": 1704, "frequencies_at_zone_boundary_cm-1": {"Z": [-129, -129, -11, -11, 46, 46, 76, 76, 76, 100, 125, 145, 145, 156, 156, 226, 503, 600, 600, 1013, 1706], "M": [38, 62, 62, 67, 93, 93, 97, 97, 110, 132, 177, 177, 184, 184, 184, 184, 334, 601, 601, 1013, 1618], "X": [53, 58, 58, 63, 67, 98, 115, 121, 125, 139, 154, 186, 189, 221, 274, 339, 403, 600, 604, 1015, 1612], "R": [57, 57, 63, 67, 69, 100, 100, 133, 137, 139, 140, 187, 189, 219, 290, 344, 422, 600, 604, 1013, 1615], "A": [57, 57, 76, 86, 90, 90, 93, 101, 101, 157, 177, 177, 180, 180, 184, 184, 376, 601, 601, 1011, 1620]}, "dispersion_cm-1": {"(ζ, 0, 0)": {"ζ = 0": [-121, 0, 0, 0, 43, 43, 70, 77, 91, 102, 139, 146, 146, 155, 158, 323, 381, 600, 604, 1015, 1665], "ζ = 1/8*": [-95, -9, 23, 44, 47, 59, 78, 88, 102, 129, 138, 153, 159, 162, 162, 324, 384, 600, 604, 1015, 1657], "ζ = 1/4*": [23, 27, 52, 59, 69, 80, 84, 99, 107, 134, 149, 170, 171, 192, 214, 328, 393, 600, 604, 1014, 1638], "ζ = 3/8*": [40, 52, 56, 66, 73, 96, 113, 115, 122, 127, 152, 183, 184, 214, 259, 335, 400, 600, 604, 1014, 1619], "ζ = 1/2": [53, 58, 58, 63, 67, 98, 115, 121, 125, 139, 154, 186, 189, 221, 274, 339, 403, 600, 604, 1015, 1612]}, "(ζ, ζ, 0)": {"ζ = 0": [-121, 0, 0, 0, 43, 43, 70, 77, 91, 102, 139, 146, 146, 155, 158, 323, 381, 600, 604, 1015, 1665], "ζ = 1/8*": [-75, 10, 36, 56, 58, 59, 84, 91, 102, 137, 144, 157, 161, 176, 182, 321, 387, 600, 604, 1014, 1650], "ζ = 1/4*": [35, 44, 62, 77, 81, 83, 98, 105, 131, 139, 140, 172, 175, 205, 235, 301, 386, 600, 603, 1013, 1625], "ζ = 3/8*": [41, 61, 61, 77, 92, 93, 102, 108, 118, 131, 172, 180, 183, 197, 208, 235, 357, 601, 602, 1013, 1616], "ζ = 1/2": [38, 62, 62, 67, 93, 93, 97, 97, 110, 132, 177, 177, 184, 184, 184, 184, 334, 601, 601, 1013, 1618]}, "(0, 0, ζ)": {"ζ = 0": [-121, -121, 0, 0, 0, 43, 43, 77, 77, 108, 146, 146, 155, 155, 158, 179, 508, 600, 600, 1015, 1704], "ζ = 1/8*": [-122, -122, -4, -4, 24, 44, 44, 77, 77, 108, 145, 145, 150, 155, 155, 190, 507, 600, 600, 1015, 1705], "ζ = 1/4*": [-125, -125, -8, -8, 45, 45, 46, 77, 77, 108, 137, 145, 145, 155, 155, 207, 506, 600, 600, 1014, 1705], "ζ = 3/8*": [-128, -128, -10, -10, 45, 45, 65, 76, 76, 105, 128, 145, 145, 156, 156, 221, 504, 600, 600, 1013, 1706], "ζ = 1/2": [-129, -129, -11, -11, 46, 46, 76, 76, 76, 100, 125, 145, 145, 156, 156, 226, 503, 600, 600, 1013, 1706]}}, "density_of_states": {"bin_width_cm-1": 100, "percent_of_modes": [32, 32, 9, 4, 3, 1, 8, 0, 0, 0, 5, 0, 0, 0, 0, 0, 5, 0], "percent_imaginary": 1.2}, "mean_frequency_cm-1": null, "zero_point_energy_meV_per_atom": null, "vibrational_entropy_J_per_K_mol_atoms": null, "isochoric_heat_capacity_J_per_K_mol_atoms": null}, "ground_state": {"method": "r²SCAN", "program": "our DFT code", "energy_above_hull_meV_per_atom": 8, "magnetic_order": "none"}, "notes_on_the_results": {"notes": ["There are imaginary modes at 2 of the 7 wavevectors that were calculated. The lowest calculated mode is 129i cm⁻¹ at Z. It has 95% of its kinetic energy on N, and moves the atoms mostly perpendicular to c. N moves furthest. So the crystal would distort at 0 K, unless zero-point motion prevents it. Heat can make such a structure stable, which harmonic phonons can't show.", "The sums over the modes don't count as values, since they need every mode to be real. With every imaginary mode, which is 1.2% of all, taken as a real one of the same size, the sums over the zone give a mean frequency of 301 cm⁻¹, a zero-point energy of 55.9 meV per atom, and at 298 K an entropy of 32.6 and a heat capacity of 20.6 J/(K·mol of atoms). The lowest gap in the spectrum runs from 508 to 600 cm⁻¹.", "The remaining notes are on the crystal's structure and ground state.", "At its size, the gap in r²SCAN is typically 20 to 40% too narrow, by our tests, and can be under half the real one."]}, "run_times": {"this_property": ["Our DFT code, r²SCAN single point (7 atoms, 512 k-points): 13 s on 4 vCPUs (AMD EPYC).", "Our DFT code, r²SCAN single point, 34 runs: from 11 s (7 atoms, 512 k-points) to 72 s (28 atoms, 128 k-points) on 16 vCPUs, summing to 16 min.", "Our DFT code, r²SCAN DFPT permittivity and Born charges with their ground state (7 atoms, 144 k-points, 864-point k-mesh for the density and further k-points of its own for the field's response): 17 s on 16 vCPUs (AMD EPYC).", "phonopy, phonon spectrum and thermal properties from given force constants (7 atoms): 3 s on 4 vCPUs (Intel Xeon).", "phonopy, phonon density of states from given force constants (7 atoms): 2 s on 4 vCPUs (Intel Xeon).", "phonopy, phonon dispersion from given force constants (7 atoms): 1 s on 4 vCPUs (Intel Xeon).", "Together these used 4.4 vCPU-hours."]}}